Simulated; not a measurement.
{"fragment": "SiI2OH", "formula": "SiHOI2", "face": "tetragonal WSi₂(112)", "about": "Part of a network of reactions for the thermal atomic layer deposition of WSi2 on itself. The slab was cut from the crystal at rev-vdW-DF2's lattice (a = 3.226, c = 7.858 Å), and is 8.4 Å thick, with its lowest 57% of atoms held and Si outermost. In rev-vdW-DF2 it had the lowest surface energy of 19 endings of 9 low-index faces that aren't polar, each in its smallest cell, at chemical potentials midway between those of the film's equilibria with its two neighbouring solids. In rev-vdW-DF2's tests of this slab with Cl, CO and an adatom, a finer k-mesh than the energies' moved an energy of adsorption by up to 0.005 eV (0.3%), a wider cell (where the site was the same) by 0.04 eV (2.4%), and more held layers by 0.09 eV (5.5%), where the percentages are of those energies' mean size. Its outer atoms shift off their symmetric places, in patterns that lie within 0.02 eV a cell of one another. The film is taken to be this form of the crystal, though it may grow in another, or be amorphous.", "method": "Plane-wave PAW DFT. rev-vdW-DF2 made the structures and vibrations, from starts that learned potentials proposed, and r²SCAN+rVV10, optB88-vdW and RPBE are single points on those structures. optB88-vdW is close kin to rev-vdW-DF2, so their agreement shows little, and RPBE has no dispersion, so it binds large fragments too weakly. A star marks what is adsorbed. Each fragment is alone in its cell on a clean face, where a film that grows is crowded and rough. Energies are electronic, with no zero-point energy unless they say so. The slab is W24Si60, with its lowest 48 atoms held, in a cell of 1.24 nm² by 25 Å, with a dipole correction. Its k-mesh is 2×2 shifted for structures and 3×3 for energies, which are extrapolated from a Gaussian smearing of 0.2 eV. Each energy had a search for lower electronic states. rev-vdW-DF2's also tested for a magnet, and the other methods have spin only where it found one. Free molecules and solids were relaxed in rev-vdW-DF2 too, in cells and meshes of their own, and each method has one cutoff for them and the slab. Atoms count as bonded within 1.22 times the sum of their covalent radii plus 0.1 Å, and hollows of different stacking aren't told apart. Wavenumbers are with the slab held still, so by the reduced mass the stretch of a bond to one of its atoms is too low, by up to about half where that atom is much the lighter.", "search": "The learned potential PET-MAD relaxed 112 starts, which were made by docking it at random sites. It then tried 64 changes to the lowest. Another learned potential relaxed 144 more starts. DFT relaxed 5 of the proposed structures.", "known_errors": ["Against 9 binding energies of H, O and small molecules on Ru, Rh and Ir, derived from measurements, the mean absolute error was 0.33 eV (29% of the mean size) in rev-vdW-DF2, 0.49 (43%) in r²SCAN+rVV10, 0.33 (29%) in optB88-vdW and 0.29 (25%) in RPBE. In rev-vdW-DF2, all of them were too strong. RPBE's error is mostly that of NH₃ and two alkanes, which it binds too weakly or not at all. In rev-vdW-DF2, 7 differences between them of over 0.2 eV (0.61 on average) were 25% off, and 100% had the right sign. So rev-vdW-DF2 missed our pass mark (0.2 eV and 25%, with differences under 50% off and 85% right in sign). Trends between faces are barely tested. No measured case had a halogen, a precursor or a large ligand, or was on Mo or a compound.", "A random 75 early fragments were searched again, about three times as hard and from another seed. In rev-vdW-DF2 that found a state over 0.1 eV lower (3% of a mean formation energy) in 6 of them, by at most 0.8 eV. The larger ones among them had had about 50 to 65 starts on PET-MAD, where later ones have 112."], "first_starts_that_became_something_else_on_PET-MAD": {"SiIOH* + I*": 24, "SiI2* + OH*": 5, "SiOH* + 2 I*": 3, "OH* + 2 I* + Si*": 1, "others": 1}, "formation_energy_eV": {"reaction": "H2O(g) + SiH4(g) + 2 HI(g) → SiI2OH* + 3.5 H2(g)", "rev-vdW-DF2": -3.69, "r²SCAN+rVV10": -3.9, "optB88-vdW": -3.69, "RPBE": -2.34, "range": "1.56 eV, 46% of their mean size (0.21 eV without RPBE)", "signs": "agree"}, "in_rev-vdW-DF2": {"bonded": "Si to 2 Si and 1 W; I to 1 Si (×2)", "bonds_to_the_slab_Å": {"Si3–W(s)": [2.47], "Si3–Si(s)": [2.79, 2.8], "I4–Si(s)": [2.68], "I5–Si(s)": [2.81]}, "own_bonds_Å": {"O1–H2": 0.98, "O1–Si3": 1.65, "Si3–I4": 2.77, "Si3–I5": 2.63}, "bader_charge_e": -0.27, "bader_charges_e": {"O1": -1.4, "H2": 0.56, "Si3": 1.27, "I4": -0.36, "I5": -0.35}, "work_function_eV": {"clean": 4.63, "with_it": 4.53}, "d_band_centre_of_the_bonded_atoms_when_clean_eV": -0.31, "largest_move_of_a_slab_atom_Å": 0.33, "structure_Å": "O1 0.00 0.00 2.11; H2 -0.79 0.26 1.58; Si3 1.22 -0.77 1.31; I4 0.77 -3.16 2.62; I5 3.22 0.18 2.74; W(s) 1.69 -1.14 -1.09; Si(s) 0.89 1.28 -0.56; Si(s) 0.39 -3.08 -0.03; Si(s) 3.81 0.24 -0.01"}, "doubts": ["Some of these results are doubtful; see the notes after them."], "notes_on_the_results": {"doubts": ["In DFT 4 of its 5 starts didn't stay whole, and the lowest of those became SiI2* + OH*, so this minimum may be a high and short-lived one, whose energy is no guide to how strongly the face binds it."]}, "run_times": ["a search for a fragment's poses with the learned potential PET-MAD (89 atoms): 492 s on 16 vCPUs (Intel Xeon).", "relaxations with a learned potential, and not DFT (89 atoms): 21 s on one shared H100.", "rev-vdW-DF2 relaxation of a slab, 6 runs (84 to 89 atoms): 26 to 345 s each on 16 vCPUs (AMD EPYC, Intel Xeon).", "rev-vdW-DF2 single point on a slab, with a search for lower electronic states, 3 runs (84 to 89 atoms): 16 to 648 s each on 16 vCPUs (AMD EPYC, Intel Xeon).", "r²SCAN+rVV10 single point on a slab, with a search for lower electronic states, 2 runs (84 to 89 atoms): 82 to 273 s each on 16 vCPUs (AMD EPYC, Intel Xeon).", "optB88-vdW single point on a slab, with a search for lower electronic states, 2 runs (84 to 89 atoms): 29 to 41 s each on 16 vCPUs (AMD EPYC).", "RPBE single point on a slab, with a search for lower electronic states, 2 runs (84 to 89 atoms): 19 to 28 s each on 16 vCPUs (AMD EPYC).", "rev-vdW-DF2 force constants of an adsorbate by finite differences in the DFT code (89 atoms): 1,029 s on 16 vCPUs (Intel Xeon)."]}